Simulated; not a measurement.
{"formula": "C14H18Br2N2Pd", "space_group": "P-1", "property": "electric field gradients and quadrupole couplings", "method": {"name": "r²SCAN+rVV10", "program": "dft", "known_error": "In our tests on 74 crystals, 83 quadrupole couplings of various elements lay typically 10% from the measured ones, and within 25% four times in five, though small ones can be far off."}, "notes": ["The gradients are for atoms at rest. Vzz is the tensor's principal value of largest size. A coupling is the size of eQVzz/h, for the isotope's tabulated quadrupole moment Q (Stone, IAEA, INDC(NDS)-0833, 2021). A site's number counts its element's sites in the structure's order.", "Our tests had no ²H, and no ¹⁴N in a molecule. Where water or a CH₃, NH₃ or NH₄ group turns, a measured coupling is an average, and can be far smaller.", "The remaining notes are on the crystal's structure and ground state.", "In a crystal of molecules, the gap in r²SCAN+rVV10 was typically 35 to 45% narrower than by G₀W₀ in our tests."], "caution": "Some of these results are doubtful; see the notes after them.", "values": {"sites": {"N": {"Vzz_1e21_V_per_m2": -3.47, "asymmetry": 0.41, "isotope": "14N", "quadrupole_coupling_size_MHz": 1.72, "highest_NQR_line_MHz": 1.46}, "H1": {"Vzz_1e21_V_per_m2": 2.79, "asymmetry": 0.06, "isotope": "2H", "quadrupole_coupling_size_MHz": 0.193, "highest_NQR_line_MHz": 0.148}, "H2": {"Vzz_1e21_V_per_m2": 2.76, "asymmetry": 0.03, "isotope": "2H", "quadrupole_coupling_size_MHz": 0.191, "highest_NQR_line_MHz": 0.145}, "H3": {"Vzz_1e21_V_per_m2": 2.73, "asymmetry": 0.05, "isotope": "2H", "quadrupole_coupling_size_MHz": 0.188, "highest_NQR_line_MHz": 0.144}, "H4": {"Vzz_1e21_V_per_m2": 2.73, "asymmetry": 0.03, "isotope": "2H", "quadrupole_coupling_size_MHz": 0.189, "highest_NQR_line_MHz": 0.143}, "H5": {"Vzz_1e21_V_per_m2": 2.72, "asymmetry": 0.03, "isotope": "2H", "quadrupole_coupling_size_MHz": 0.188, "highest_NQR_line_MHz": 0.143}, "H6": {"Vzz_1e21_V_per_m2": 2.76, "asymmetry": 0.02, "isotope": "2H", "quadrupole_coupling_size_MHz": 0.191, "highest_NQR_line_MHz": 0.144}, "H7": {"Vzz_1e21_V_per_m2": 2.77, "asymmetry": 0.03, "isotope": "2H", "quadrupole_coupling_size_MHz": 0.191, "highest_NQR_line_MHz": 0.145}, "H8": {"Vzz_1e21_V_per_m2": 2.86, "asymmetry": 0.06, "isotope": "2H", "quadrupole_coupling_size_MHz": 0.198, "highest_NQR_line_MHz": 0.152}, "H9": {"Vzz_1e21_V_per_m2": 2.84, "asymmetry": 0.05, "isotope": "2H", "quadrupole_coupling_size_MHz": 0.196, "highest_NQR_line_MHz": 0.149}, "Pd": {"Vzz_1e21_V_per_m2": null}, "C1": {"Vzz_1e21_V_per_m2": -2.78, "asymmetry": 1.0}, "C2": {"Vzz_1e21_V_per_m2": 2.59, "asymmetry": 0.23}, "C3": {"Vzz_1e21_V_per_m2": 0.95, "asymmetry": 0.4}, "C4": {"Vzz_1e21_V_per_m2": -2.81, "asymmetry": 0.99}, "C5": {"Vzz_1e21_V_per_m2": 4.09, "asymmetry": 0.02}, "C6": {"Vzz_1e21_V_per_m2": 0.89, "asymmetry": 0.26}, "C7": {"Vzz_1e21_V_per_m2": 2.6, "asymmetry": 0.2}, "Br": {"Vzz_1e21_V_per_m2": 38.8, "asymmetry": 0.14, "Vzz_axis": "towards a neighbouring Pd", "isotope": "79Br", "quadrupole_coupling_size_MHz": 290, "highest_NQR_line_MHz": 145}}}, "structure": {"cell": {"a": 7.48, "b": 7.888, "c": 7.794, "alpha": 112.85, "beta": 114.56, "gamma": 94.99}, "sites": [["N", "2i", 0.1104, 0.267, 0.2547], ["H", "2i", 0.0446, 0.7054, 0.3774], ["H", "2i", 0.1275, 0.7098, 0.1075], ["H", "2i", 0.2047, 0.5167, 0.9723], ["H", "2i", 0.2372, 0.0331, 0.4449], ["H", "2i", 0.2845, 0.7501, 1.0015], ["H", "2i", 0.3479, 0.78, 0.7245], ["H", "2i", 0.3882, 0.071, 0.3314], ["H", "2i", 0.4882, 0.5145, 0.7632], ["H", "2i", 0.4908, 0.1942, 0.6127], ["Pd", "1a", 0, 0, 0], ["C", "2i", 0.0285, 0.408, 0.232], ["C", "2i", 0.114, 0.5949, 0.3993], ["C", "2i", 0.1577, 0.6443, 0.9744], ["C", "2i", 0.2709, 0.3031, 0.4426], ["C", "2i", 0.2808, 0.6353, 0.592], ["C", "2i", 0.3522, 0.1412, 0.4594], ["C", "2i", 0.358, 0.4873, 0.6142], ["Br", "2i", 0.2172, 0.1107, 0.8748]], "relaxed_in": "r²SCAN+rVV10", "starting_structure": "a measured one from the Crystallography Open Database"}, "ground_state": {"method": "r²SCAN+rVV10", "program": "dft", "energy_above_hull_meV_per_atom": 140, "magnetic_order": "none"}, "notes_on_the_results": {"notes": ["In 10²¹ V/m², Vzz comes out as −12.1 (asymmetry 0.21) at Pd. That isn't given as a value, since it's what is left of large parts that cancel, on which our codes have disagreed.", "By Löwdin's projections, Br's p orbital along the axis of Vzz holds 1.62 electrons, and the two across it 1.95 each on average. These counts move charge from anions to cations, so they compare only between sites with like neighbours, and to about 0.03 electron. In our tests such counts followed large changes of a gradient, but not always those of about 10%.", "Where the asymmetry is near 1, Vzz's sign and axis say little."]}, "run_times": {"this_property": ["r²SCAN+rVV10 single point with electric field gradients (37 atoms, 120 k-points): 16 s on 16 vCPUs (AMD EPYC).", "r²SCAN+rVV10 single point (37 atoms, 120 k-points): 20 s on 16 vCPUs (AMD EPYC).", "Together these used 9.6 vCPU-minutes."]}}